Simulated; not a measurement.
{"formula": "CaTi2Pt2", "space_group": "I4/mmm", "property": "electric field gradients and quadrupole couplings", "method": {"name": "r²SCAN", "program": "dft", "known_error": "These runs use's own PAW data, which differ from the ground state's."}, "notes": ["The gradients are for atoms at rest. Vzz is the tensor's principal value of largest size. A coupling is the size of eQVzz/h, for the isotope's tabulated quadrupole moment Q (Stone, IAEA, INDC(NDS)-0833, 2021).", "Spin–orbit coupling is left out, which can move the gradients at and beside Pt. In our tests it moved some heavy elements' by next to nothing, and Bi's in Bi₂Se₃ by over half.", "We haven't compared a gradient at Pt with measurement, so the known error doesn't cover it."], "caution": "Some of these results are doubtful; see the notes after them.", "values": {"sites": {"Ca": {"Vzz_1e21_V_per_m2": 1.69, "asymmetry": 0.0, "isotope": "43Ca", "quadrupole_coupling_size_MHz": 1.67, "highest_NQR_line_MHz": 0.358}, "Ti": {"Vzz_1e21_V_per_m2": 3.39, "asymmetry": 0.0, "isotope": "49Ti", "quadrupole_coupling_size_MHz": 20.3, "highest_NQR_line_MHz": 4.34}, "Pt": {"Vzz_1e21_V_per_m2": -22.5, "asymmetry": 0.0, "Vzz_axis": "along c (towards a neighbouring Pt)"}}}, "structure": {"cell": {"a": 4.369, "c": 10.52}, "sites": [["Ca", "2a", 0, 0, 0], ["Ti", "4d", 0, 0.5, 0.25], ["Pt", "4e", 0, 0, 0.3749]], "relaxed_in": "r²SCAN", "starting_structure": "a calculated one from the Alexandria database"}, "ground_state": {"method": "r²SCAN", "program": "dft", "energy_above_hull_meV_per_atom": 7, "magnetic_order": "none"}, "notes_on_the_results": {"notes": ["By Löwdin's projections in the DFT code, Pt's d orbitals hold 8.88 electrons, and dxy + dx²−y² − (dxz + dyz)/2 − dz² is +0.01, with z along the axis of Vzz. These counts move charge from anions to cations, so they compare only between sites with like neighbours, and to about 0.03 electron. A positive imbalance makes Vzz more positive, but uneven p orbitals, which aren't counted, often outweigh it.", "The gradient at Pt is what is left of large parts that cancel.", "At Ca and Ti, a coarser mesh of k-points may change the gradient by up to a quarter, or by 0.04 × 10²¹ V/m² where it is small."]}, "run_times": {"this_property": ["r²SCAN single point with electric field gradients (5 atoms, 4,000 k-points): 34 s on 4 vCPUs (Intel Xeon).", "r²SCAN single point with electric field gradients on a coarser k-mesh as a check (5 atoms, 1,944 k-points): 45 s on 4 vCPUs (Intel Xeon).", "r²SCAN single point (5 atoms, 864 k-points): 14 s on 4 vCPUs (AMD EPYC).", "Together these used 6.2 vCPU-minutes."]}}